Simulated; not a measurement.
{"formula": "LiY2MnS5", "space_group": "Cmc2_1", "property": "electric field gradients and quadrupole couplings", "method": {"name": "r²SCAN", "program": "dft", "known_error": "In our tests on 74 crystals, none a known magnet or with a U, 83 quadrupole couplings lay typically 10% from the measured ones, but small ones can be far off, and in four salts with nearly degenerate d orbitals Fe's Mössbauer splittings were mostly 1.6 to 3 times too large."}, "notes": ["The gradients are for atoms at rest. Vzz is the tensor's principal value of largest size. A coupling is the size of eQVzz/h, for the isotope's tabulated quadrupole moment Q (Stone, IAEA, INDC(NDS)-0833, 2021). A site's number counts its element's sites in the structure's order.", "The gradients are those of the magnetic state, whose order, uneven filling of the orbitals or slight distortion can give a site a gradient or an asymmetry that the structure's symmetry forbids. Where it makes a site's atoms differ, the largest is given. An NQR line leaves out the hyperfine field of that order, which would split it.", "The remaining notes are on the crystal's structure and ground state.", "r²SCAN can choose the wrong magnetic order, or give one to a crystal that really has none."], "caution": "The crystal's structure or ground state is in some doubt; see the notes after the results.", "structure": {"cell": {"a": 3.771, "b": 17.736, "c": 10.449}, "sites": [["Li", "4a", 0, 0.2249, 0], ["Y", "4a", 0, 0.1044, 0.307], ["Y", "4a", 0, 0.1154, 0.6906], ["Mn", "4a", 0, 0.4095, 0.4906], ["S", "4a", 0, 0.0285, 0.0682], ["S", "4a", 0, 0.308, 0.3411], ["S", "4a", 0, 0.3216, 0.6588], ["S", "4a", 0, 0.3579, 0.9999], ["S", "4a", 0, 0.4824, 0.3048]], "relaxed_in": "r²SCAN", "starting_structure": "a calculated one from the Alexandria database"}, "values": {"sites": {"Li": {"Vzz_1e21_V_per_m2": -0.031, "asymmetry": 0.28, "isotope": "7Li", "quadrupole_coupling_size_MHz": 0.03, "highest_NQR_line_MHz": 0.015}, "Y1": {"Vzz_1e21_V_per_m2": 5.53, "asymmetry": 0.41}, "Y2": {"Vzz_1e21_V_per_m2": 5.82, "asymmetry": 0.56}, "Mn": {"Vzz_1e21_V_per_m2": 3.1, "asymmetry": 0.22, "Vzz_axis": "towards a neighbouring S", "isotope": "55Mn", "quadrupole_coupling_size_MHz": 24.8, "highest_NQR_line_MHz": 7.36}, "S1": {"Vzz_1e21_V_per_m2": -4.25, "asymmetry": 0.19, "isotope": "33S", "quadrupole_coupling_size_MHz": 7.14, "highest_NQR_line_MHz": 3.59}, "S2": {"Vzz_1e21_V_per_m2": 5.4, "asymmetry": 0.52, "isotope": "33S", "quadrupole_coupling_size_MHz": 9.07, "highest_NQR_line_MHz": 4.73}, "S3": {"Vzz_1e21_V_per_m2": 5.02, "asymmetry": 0.25, "isotope": "33S", "quadrupole_coupling_size_MHz": 8.42, "highest_NQR_line_MHz": 4.25}, "S4": {"Vzz_1e21_V_per_m2": -4.15, "asymmetry": 0.05, "isotope": "33S", "quadrupole_coupling_size_MHz": 6.96, "highest_NQR_line_MHz": 3.48}, "S5": {"Vzz_1e21_V_per_m2": 4.87, "asymmetry": 0.24, "isotope": "33S", "quadrupole_coupling_size_MHz": 8.17, "highest_NQR_line_MHz": 4.13}}}, "ground_state": {"method": "r²SCAN", "program": "dft", "energy_above_hull_meV_per_atom": 38, "magnetic_order": "antiferromagnetic"}, "notes_on_the_results": {"notes": ["By Löwdin's projections, Mn's d orbitals hold 5.43 electrons, and dxy + dx²−y² − (dxz + dyz)/2 − dz² is +0.21, with z along the axis of Vzz. These counts move charge from anions to cations, so they compare only between sites with like neighbours, and to about 0.03 electron. A positive imbalance makes Vzz more positive, but uneven p orbitals, which aren't counted, often outweigh it.", "The remaining notes are on the crystal's structure and ground state.", "Without a U, the gap in r²SCAN of a compound with moments on an open d shell can be several times too narrow."]}, "run_times": {"this_property": ["r²SCAN single point with electric field gradients (36 atoms, 60 k-points, spin-polarised): 3.3 min on 16 vCPUs (Intel Xeon).", "r²SCAN single point (36 atoms, 60 k-points, spin-polarised): 2.7 min on 16 vCPUs (Intel Xeon).", "Together these used 96 vCPU-minutes."]}}